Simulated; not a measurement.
{"formula": "CaMg2", "space_group": "P6_3/mmc", "property": "relaxed structure and ground state", "method": {"name": "r²SCAN", "program": "VASP 6.6.1", "in_general": "The crystal is relaxed with density functional theory in VASP, a plane-wave PAW code, using r²SCAN, a meta-GGA functional, with spin. DFT starts from a learned potential's guess (PET-MAD or PET-OMat) where that lies near the starting structure, and from the starting structure too where the guess goes far. A few collinear magnetic orders are tried wherever a moment survives, and the relaxation keeps the starting symmetry unless such an order lowers it. All this is at 0 K, for perfectly ordered crystals, without zero-point energy, spin–orbit coupling, a Hubbard U or long-range dispersion forces. VASP gives the energies, forces and stresses, and our own optimiser moves the atoms and the cell, with the stress corrected for the finite cutoff."}, "structure": {"cell": {"a": 6.234, "c": 10.02}, "sites": [["Ca", "4f", "1/3", "2/3", 0.0618], ["Mg", "2a", 0, 0, 0], ["Mg", "6h", 0.8316, 0.6632, 0.25]], "relaxed_in": "r²SCAN", "starting_structure": "a measured one from the Crystallography Open Database", "before_relaxation": {"space_group": "P6_3/mmc", "cell": {"a": 6.261, "c": 10.157}, "sites": [["Ca", "4f", "1/3", "2/3", 0.0619], ["Mg", "2a", 0, 0, 0], ["Mg", "6h", 0.8313, 0.6626, 0.25]]}}, "values": {"volume_Å3_per_atom": 28.1, "density_g_per_cm3": 1.75, "formation_energy_eV_per_atom": -0.134, "cohesive_energy_eV_per_atom": 1.97, "band_gap_eV": 0.0, "magnetic_order": "none"}, "measured": ["Measured at an unlisted temperature: a = 6.261 Å and c = 10.157 Å (Amerioun et al., Inorganic Chemistry, 2003; COD 4313238). The relaxed volume is 2.2% smaller. In the measured cell, the relaxed fractional coordinates put every atom within 0.01 Å of its measured place."], "notes_on_the_results": {"notes": ["Relaxed CaMg₂: space group P6_3/mmc, 12 atoms in the primitive cell, 28.10 Å³ per atom, 1.75 g/cm³", "Neighbours: Ca has 12 Mg (3 at 3.60, 6 at 3.64 and 3 at 3.65 Å) and 4 Ca (1 at 3.77 and 3 at 3.81 Å). Mg1 has 6 Mg at 3.10 Å and 6 Ca at 3.65 Å [icosahedron]. Mg2 has 6 Mg (2 at 3.08, 2 at 3.10 and 2 at 3.15 Å) and 6 Ca (2 at 3.60 and 4 at 3.64 Å) [icosahedron].", "Formation energy: −0.134 eV per atom, from fcc Ca (space group Fm-3m) and hcp Mg (space group P6_3/mmc).", "Cohesive energy: 1.97 eV per atom, from free atoms. The elements' own are Ca 2.09, Mg 1.71.", "Magnetism: no moments survive from a start with parallel spins.", "Band gap (r²SCAN): none, so it is a metal. The density of states at the Fermi level, averaged over about 0.1 eV, is 0.49 per eV per atom."]}, "run_times": {"this_calculation": ["VASP, r²SCAN single point, 2 runs (12 atoms): 2.2 min (18 k-points, spin-polarised, light settings) and 4.0 min (196 k-points) on 4 vCPUs (AMD EPYC).", "The learned potential PET-OMat, finite-difference Hessian to precondition DFT's relaxation, 2 runs (12 atoms): 7 to 10 s each on 4 vCPUs.", "VASP, r²SCAN relaxation, 2 runs (12 atoms, 4 steps): 2.9 min (75 k-points) and 3.6 min (196 k-points) on 16 vCPUs (AMD EPYC).", "VASP, r²SCAN single point with band energies (12 atoms, 196 k-points, bands at 60 k-points): 1.9 min on 16 vCPUs (AMD EPYC).", "Together these used 2.7 vCPU-hours."]}}